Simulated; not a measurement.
{"formula": "LaAu6Al4", "space_group": "P-6m2", "property": "electric field gradients and quadrupole couplings", "method": {"name": "r²SCAN", "program": "dft", "known_error": "These runs use's own PAW data, which differ from the ground state's."}, "notes": ["The gradients are for atoms at rest. Vzz is the tensor's principal value of largest size. A coupling is the size of eQVzz/h, for the isotope's tabulated quadrupole moment Q (Stone, IAEA, INDC(NDS)-0833, 2021). A site's number counts its element's sites in the structure's order.", "Spin–orbit coupling is left out, which can move the gradients at and beside Au. In our tests it moved some heavy elements' by next to nothing, and Bi's in Bi₂Se₃ by over half."], "values": {"sites": {"La": {"Vzz_1e21_V_per_m2": -7.26, "asymmetry": 0.0, "isotope": "139La", "quadrupole_coupling_size_MHz": 36.2, "highest_NQR_line_MHz": 7.75}, "Au1": {"Vzz_1e21_V_per_m2": -5.85, "asymmetry": 0.47, "Vzz_axis": "at right angles to c", "isotope": "197Au", "quadrupole_coupling_size_MHz": 77.4, "highest_NQR_line_MHz": 40.1}, "Au2": {"Vzz_1e21_V_per_m2": -15.3, "asymmetry": 0.04, "Vzz_axis": "at right angles to c", "isotope": "197Au", "quadrupole_coupling_size_MHz": 203, "highest_NQR_line_MHz": 101}, "Al1": {"Vzz_1e21_V_per_m2": null}, "Al2": {"Vzz_1e21_V_per_m2": -0.73, "asymmetry": 0.24, "isotope": "27Al", "quadrupole_coupling_size_MHz": 2.6, "highest_NQR_line_MHz": 0.771}}}, "structure": {"cell": {"a": 7.391, "c": 4.279}, "sites": [["La", "1a", 0, 0, 0], ["Au", "3j", 0.5339, 0.4661, 0], ["Au", "3k", 0.1966, 0.8034, 0.5], ["Al", "1c", "1/3", "2/3", 0], ["Al", "3k", 0.7978, 0.2022, 0.5]], "relaxed_in": "r²SCAN", "starting_structure": "a guess, made by putting other elements into another crystal's structure, and relaxing or resizing it with learned potentials"}, "ground_state": {"method": "r²SCAN", "program": "dft", "energy_above_hull_meV_per_atom": 11, "magnetic_order": "none"}, "notes_on_the_results": {"notes": ["In 10²¹ V/m², Vzz comes out as −0.02 (asymmetry 0.00) at Al1. That isn't given as a value, since it changes much with the k-points.", "By Löwdin's projections in the DFT code, Au1's d orbitals hold 9.61 electrons, and dxy + dx²−y² − (dxz + dyz)/2 − dz² is −0.03, with z along the axis of Vzz; Au2's d orbitals hold 9.61 electrons, and dxy + dx²−y² − (dxz + dyz)/2 − dz² is +0.03, with z along the axis of Vzz. These counts move charge from anions to cations, so they compare only between sites with like neighbours, and to about 0.03 electron. A positive imbalance makes Vzz more positive, but uneven p orbitals, which aren't counted, often outweigh it.", "The gradient at Au1 and Au2 is less sure than the known error says. Those of linear gold(I) were 11 to 38% too small, and those of square-planar gold(III) up to 1.9 mm/s off, most of all where the measured one is near zero.", "At La and Al2, a coarser mesh of k-points may change the gradient by up to a quarter, or by 0.04 × 10²¹ V/m² where it is small."]}, "run_times": {"this_property": ["r²SCAN single point with electric field gradients (11 atoms, 1,215 k-points): 58 s on 4 vCPUs (Intel Xeon).", "r²SCAN single point with electric field gradients on a coarser k-mesh as a check (11 atoms, 588 k-points): 50 s on 4 vCPUs (Intel Xeon).", "r²SCAN single point (11 atoms, 588 k-points): 39 s on 4 vCPUs (AMD EPYC).", "Together these used 9.8 vCPU-minutes."]}}